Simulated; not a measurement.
{"material": "amorphous SiO₂/largely crystalline HfO₂ with an oxide layer of 50% Na and 50% Nb", "family": "dipole layers between amorphous silica and largely crystalline hafnia", "design": {"dopant": "Na", "codopant": "Nb", "share": 50}, "added_cations_1e14_per_cm2": {"Na": 3.63, "Nb": 3.63}, "method": "Learned potentials made this structure. NEP89 quenched the two films, and PET-MAD relaxed them, and then, with every mass set to 25 u, melted the middle of the stack at 5000 K, held it at 3200 K for 4.5 ps, cooled it to 1400 K in 9 ps and then to 100 K, and relaxed it. r²SCAN at 500 eV (PAW, Γ point, dipole correction) then relaxed it for up to 12 steps, towards 0.12 eV/Å. Atoms tagged 0 stayed where the potentials put them, and those tagged 2 moved as one body. The undoped stacks' and crystalline oxides' values were calculated beforehand in the DFT code, with the same PAW files. A threshold shift is the vacuum step of a blank, which is the same stack with a layer of HfO₂, less this stack's.", "check_against_measurements": "This method missed its check: for six elements, differences between mean shifts were 0.32 V off, where 0.25 was allowed and predicting no change gives 0.44. That supports a large change's direction, and not its size. The other quantities are unchecked. No measured shift was compared for Na. No measured shift was compared for Nb.", "limits": "There is no silicon channel, gate metal or fixed charge, and the layer was put at the interface by hand. The potentials have no explicit long-range electrostatics. PET-MAD's energies favour large dipoles more than r²SCAN's do, so it probably exaggerates differences between layers. The slab's free faces can set its gap. The melt's height is fixed by an assumed volume for each oxide, which the added thickness mostly repeats.", "note": "This is one small glass. Its step scatters from glass to glass by 0.6 to 1.2 V, depending on the layer, so only the mean of many is a prediction. A state's shares are as the DFT code divides it among the atoms, and another division would give other shares.", "zero_of_the_shifts": "The blank only adds HfO₂ to HfO₂, which should shift nothing, yet its vacuum step lies 0.26 ± 0.05 V from that of the stack with no layer, for an unknown cause. So the zero of these shifts is unsure by about that much, and those from the blank were mostly more negative than the measured ones.", "threshold_shift_of_all_cells_V": {"mean": -1.181, "standard_error": 0.086, "cells": 126, "mean_from_the_stack_with_no_layer": -0.92}, "r2SCAN": {"vacuum_step_hafnia_less_silica_eV": -1.227, "slab_gap_eV": 4.02, "highest_filled_state_shares": {"Si": 0.0, "O": 0.95, "Hf": 0.05, "Na": 0.0, "Nb": 0.0}, "lowest_empty_state_shares": {"Si": 0.02, "O": 0.33, "Hf": 0.01, "Na": 0.0, "Nb": 0.64}, "threshold_shift_V": -0.606, "largest_force_left_eV_per_angstrom": 0.834, "dopants": {"Na": {"effective_coordination_number": 4.0, "oxygen_bond_angstrom": 2.381, "share_of_its_oxygens_on_Si": 0.29, "share_of_its_oxygens_on_Hf": 0.57}, "Nb": {"effective_coordination_number": 4.36, "oxygen_bond_angstrom": 1.882, "share_of_its_oxygens_on_Si": 0.35, "share_of_its_oxygens_on_Hf": 0.35}}, "Si_O_Si_bridges": 42, "oxygens_on_one_Si": 12, "O_O_bonds": 0}, "structure_from_the_learned_potentials": {"cell_angstrom": [10.5, 10.5, 29.0], "elements": "Si O O O O Si O Si O O O O O O O O Si O O O O Si Si O Si Si Si Si O O O O O O O O O Si O O O Si Si O O O Si O Si Si Si Si O O Si O O O O O O O Si Si O O Si Si O Si O O Hf O O O Hf O O Hf O Hf Hf Hf O O O Hf Hf Hf O O O O O O O O O O O Hf O Hf Hf O O O Hf Hf O Hf O Hf O O O O O Hf Hf O O O O O Hf O O O O Hf Hf O Hf O O O O O O O Hf Hf O O Na Na Nb O Na O O Nb Na Nb O O O O O O O Nb", "tags": "11111001100110100000000001110111011111111100100110011011011010110000000121211111112121121212121212212222112111111121222221222111221221112222122211111111111111111111", "positions_angstrom": [[2.558, 9.587, 10.907], [5.656, 3.184, 10.51], [9.091, 0.625, 18.093], [2.372, 7.982, 10.948], [3.934, 10.275, 10.364], [8.188, 0.898, 6.805], [1.486, 5.811, 5.156], [3.208, 0.909, 13.124], [9.92, 6.256, 12.358], [5.612, 6.841, 7.152], [10.018, 4.666, 8.415], [8.299, 3.268, 10.262], [0.338, 4.579, 14.145], [2.063, 1.444, 7.776], [8.735, 9.312, 10.408], [3.98, 1.221, 5.827], [5.26, 0.381, 6.398], [0.76, 6.857, 7.471], [5.217, 0.581, 7.998], [10.128, 4.132, 5.909], [8.543, 2.496, 7.131], [6.962, 6.324, 7.951], [1.515, 7.2, 6.065], [6.756, 0.891, 5.993], [4.861, 9.972, 9.107], [2.548, 6.357, 10.918], [9.71, 2.482, 10.692], [7.42, 2.736, 19.1], [9.312, 0.175, 5.83], [3.69, 2.015, 12.038], [6.818, 5.248, 11.559], [4.159, 6.101, 10.898], [3.102, 7.544, 6.279], [9.952, 9.005, 12.653], [4.496, 7.126, 15.267], [2.588, 10.05, 12.461], [6.257, 9.434, 9.728], [0.393, 4.933, 12.546], [1.428, 10.296, 9.999], [10.489, 1.84, 9.363], [6.603, 5.257, 9.127], [5.303, 5.705, 12.011], [1.259, 4.335, 5.869], [4.125, 8.691, 8.413], [1.73, 5.768, 9.654], [7.865, 5.227, 7.085], [2.407, 1.551, 6.145], [7.658, 10.223, 12.753], [9.696, 7.531, 13.366], [0.943, 5.465, 8.292], [9.067, 4.085, 7.164], [7.738, 9.182, 9.139], [8.626, 2.506, 20.189], [0.387, 9.993, 7.695], [8.984, 10.07, 11.836], [6.719, 1.39, 18.421], [1.448, 0.438, 5.45], [9.483, 1.121, 11.599], [4.721, 4.347, 12.698], [7.754, 7.709, 8.384], [0.008, 3.64, 11.58], [8.077, 10.421, 8.15], [6.94, 4.195, 10.314], [5.051, 2.906, 12.013], [0.643, 8.482, 5.512], [5.111, 9.277, 6.073], [0.287, 9.986, 6.072], [4.492, 8.036, 6.957], [2.027, 2.975, 5.412], [0.948, 0.635, 8.696], [1.867, 4.512, 7.372], [1.879, 5.558, 12.177], [8.444, 9.76, 22.306], [9.314, 5.911, 16.86], [4.563, 9.753, 23.792], [2.169, 2.751, 16.452], [10.224, 0.926, 19.669], [8.852, 8.24, 18.074], [8.2, 3.926, 18.282], [2.175, 6.332, 18.528], [4.452, 0.518, 14.103], [5.011, 8.075, 19.711], [0.609, 0.998, 23.403], [2.327, 9.702, 18.426], [7.328, 1.011, 22.023], [8.698, 6.216, 19.859], [3.766, 1.072, 18.126], [5.86, 1.006, 23.416], [0.461, 5.673, 15.816], [3.201, 6.244, 22.312], [3.527, 9.832, 20.128], [1.754, 9.746, 23.83], [5.556, 7.01, 12.911], [4.563, 6.248, 23.793], [6.03, 6.369, 20.068], [1.755, 6.243, 23.83], [10.209, 0.959, 15.599], [7.008, 6.26, 23.844], [1.758, 2.745, 23.829], [6.412, 8.109, 18.143], [4.613, 4.504, 21.828], [0.611, 7.997, 23.407], [4.609, 1.001, 21.831], [0.61, 4.496, 23.406], [2.213, 2.852, 18.471], [6.058, 3.089, 19.928], [4.566, 2.756, 23.785], [0.863, 4.579, 18.01], [7.607, 6.371, 17.967], [10.114, 7.988, 19.654], [0.806, 9.703, 19.888], [4.901, 1.125, 19.725], [3.426, 6.256, 20.192], [9.997, 4.544, 19.569], [9.856, 1.01, 21.819], [3.493, 2.78, 20.136], [9.86, 8.005, 21.823], [4.613, 7.996, 21.834], [9.813, 9.76, 23.777], [5.86, 4.506, 23.418], [8.446, 6.26, 22.312], [1.035, 8.001, 18.107], [7.331, 8.008, 22.026], [7.009, 2.757, 23.838], [7.006, 9.757, 23.835], [6.028, 9.89, 19.899], [4.882, 4.784, 19.737], [3.584, 7.952, 18.259], [2.082, 0.996, 22.015], [9.814, 6.254, 23.785], [0.641, 2.82, 19.829], [8.444, 2.76, 22.307], [3.199, 9.747, 22.313], [8.734, 9.707, 20.215], [7.588, 9.827, 18.572], [2.358, 6.114, 16.399], [9.858, 4.508, 21.822], [2.086, 7.995, 22.022], [7.331, 4.513, 22.027], [2.082, 4.496, 22.017], [0.694, 6.213, 19.945], [9.816, 2.756, 23.779], [5.862, 8.003, 23.421], [3.199, 2.748, 22.308], [6.182, 2.086, 12.815], [3.49, 4.632, 18.169], [4.762, 2.044, 16.204], [10.098, 9.086, 16.291], [1.452, 1.115, 15.823], [2.118, 9.896, 16.314], [8.696, 2.347, 16.406], [4.64, 4.182, 15.477], [0.229, 7.373, 14.658], [6.425, 0.557, 13.971], [2.604, 8.228, 14.773], [6.344, 7.502, 14.592], [6.979, 1.441, 15.382], [2.011, 1.451, 14.029], [6.328, 9.293, 14.998], [1.223, 1.018, 18.16], [5.837, 5.186, 17.901], [8.185, 7.489, 13.94], [6.731, 6.305, 15.984], [4.534, 5.601, 16.434]]}, "structure_after_r2SCAN": {"cell_angstrom": [10.5, 10.5, 29.0], "elements": "Si O O O O Si O Si O O O O O O O O Si O O O O Si Si O Si Si Si Si O O O O O O O O O Si O O O Si Si O O O Si O Si Si Si Si O O Si O O O O O O O Si Si O O Si Si O Si O O Hf O O O Hf O O Hf O Hf Hf Hf O O O Hf Hf Hf O O O O O O O O O O O Hf O Hf Hf O O O Hf Hf O Hf O Hf O O O O O Hf Hf O O O O O Hf O O O O Hf Hf O Hf O O O O O O O Hf Hf O O Na Na Nb O Na O O Nb Na Nb O O O O O O O Nb", "tags": "11111001100110100000000001110111011111111100100110011011011010110000000121211111112121121212121212212222112111111121222221222111221221112222122211111111111111111111", "positions_angstrom": [[2.539, 9.596, 10.924], [5.551, 3.172, 10.345], [8.621, 1.164, 17.774], [2.363, 7.989, 11.0], [3.937, 10.247, 10.384], [8.188, 0.898, 6.805], [1.486, 5.811, 5.156], [3.063, 1.017, 13.074], [9.9, 6.325, 12.138], [5.612, 6.841, 7.152], [10.018, 4.666, 8.415], [8.23, 3.221, 10.201], [0.022, 4.635, 14.018], [2.063, 1.444, 7.776], [8.743, 9.317, 10.393], [3.98, 1.221, 5.827], [5.26, 0.381, 6.398], [0.76, 6.857, 7.471], [5.217, 0.581, 7.998], [10.128, 4.132, 5.909], [8.543, 2.496, 7.131], [6.962, 6.324, 7.951], [1.515, 7.2, 6.065], [6.756, 0.891, 5.993], [4.861, 9.972, 9.107], [2.485, 6.356, 10.936], [9.674, 2.489, 10.628], [6.9, 3.226, 18.856], [9.312, 0.175, 5.83], [3.54, 2.014, 11.895], [6.724, 5.152, 11.525], [4.072, 6.02, 10.801], [3.102, 7.544, 6.279], [9.914, 9.037, 12.65], [4.431, 7.211, 15.208], [2.472, 10.122, 12.456], [6.259, 9.437, 9.721], [0.289, 4.968, 12.456], [1.431, 10.298, 9.989], [10.47, 1.842, 9.313], [6.583, 5.259, 9.107], [5.194, 5.614, 11.928], [1.259, 4.335, 5.869], [4.125, 8.691, 8.413], [1.652, 5.789, 9.677], [7.865, 5.227, 7.085], [2.407, 1.551, 6.145], [7.632, 10.325, 12.674], [9.565, 7.521, 13.209], [0.943, 5.465, 8.292], [9.067, 4.085, 7.164], [7.74, 9.18, 9.135], [8.096, 2.902, 19.903], [0.387, 9.993, 7.695], [8.978, 10.103, 11.809], [6.202, 1.932, 18.089], [1.448, 0.438, 5.45], [9.51, 1.139, 11.554], [4.616, 4.255, 12.596], [7.754, 7.709, 8.384], [-0.046, 3.676, 11.47], [8.077, 10.421, 8.15], [6.873, 4.146, 10.25], [4.922, 2.858, 11.829], [0.643, 8.482, 5.512], [5.111, 9.277, 6.073], [0.287, 9.986, 6.072], [4.492, 8.036, 6.957], [2.027, 2.975, 5.412], [0.948, 0.635, 8.696], [1.867, 4.512, 7.372], [1.82, 5.554, 12.198], [7.99, 10.298, 22.021], [9.188, 6.107, 17.166], [4.11, 10.291, 23.507], [1.036, 3.448, 16.18], [9.715, 1.457, 19.383], [8.414, 8.715, 17.794], [7.587, 4.519, 18.155], [1.772, 6.884, 18.321], [4.315, 0.63, 14.031], [4.59, 8.609, 19.402], [0.156, 1.536, 23.118], [1.834, 10.199, 18.158], [6.875, 1.549, 21.737], [8.269, 6.808, 19.735], [3.272, 1.726, 17.79], [5.407, 1.544, 23.131], [0.181, 5.545, 15.836], [2.747, 6.782, 22.026], [3.077, 10.406, 19.819], [1.301, 10.284, 23.545], [5.344, 6.899, 12.852], [4.11, 6.785, 23.508], [5.658, 6.878, 19.71], [1.302, 6.781, 23.545], [9.816, 1.195, 15.148], [6.555, 6.797, 23.559], [1.305, 3.282, 23.544], [5.97, 8.618, 17.859], [4.16, 5.041, 21.543], [0.158, 8.534, 23.122], [4.156, 1.539, 21.546], [0.157, 5.034, 23.121], [1.715, 3.333, 18.238], [5.537, 3.552, 19.703], [4.113, 3.293, 23.5], [0.693, 5.124, 17.936], [7.149, 6.865, 17.858], [9.665, 8.534, 19.388], [0.335, 10.244, 19.627], [4.395, 1.648, 19.431], [3.046, 6.79, 19.91], [9.567, 5.193, 19.188], [9.403, 1.548, 21.534], [2.963, 3.237, 19.905], [9.407, 8.543, 21.538], [4.16, 8.534, 21.549], [9.36, 10.298, 23.492], [5.406, 5.044, 23.133], [7.993, 6.797, 22.026], [0.622, 8.525, 17.847], [6.878, 8.546, 21.741], [6.556, 3.295, 23.553], [6.552, 10.295, 23.55], [5.569, 10.433, 19.553], [4.479, 5.298, 19.473], [3.153, 8.502, 17.987], [1.629, 1.534, 21.73], [9.361, 6.792, 23.5], [0.089, 3.336, 19.483], [7.991, 3.298, 22.022], [2.746, 10.285, 22.028], [8.254, 10.245, 19.904], [7.142, 10.342, 18.233], [1.988, 6.442, 16.163], [9.404, 5.046, 21.537], [1.633, 8.532, 21.736], [6.877, 5.051, 21.742], [1.629, 5.033, 21.731], [0.279, 6.81, 19.701], [9.363, 3.294, 23.494], [5.408, 8.541, 23.135], [2.745, 3.286, 22.023], [6.09, 2.038, 12.576], [3.08, 5.015, 17.991], [4.7, 2.145, 16.006], [9.791, 9.183, 15.932], [0.947, 1.576, 15.598], [1.7, 10.375, 16.084], [8.38, 2.713, 16.052], [4.156, 4.216, 15.343], [-0.15, 7.281, 14.638], [6.298, 0.592, 13.825], [2.428, 8.461, 14.839], [6.291, 7.546, 14.394], [6.788, 1.482, 15.26], [1.924, 1.695, 13.963], [6.238, 9.336, 14.758], [0.756, 1.497, 17.85], [5.332, 5.758, 17.541], [7.97, 7.5, 13.465], [7.013, 6.656, 15.812], [3.93, 5.71, 16.203]]}, "run_times": ["melt and quench of 2 cells with the learned potential PET-MAD, 64 runs (164 atoms): 2,143 to 8,063 s each on 4 vCPUs (AMD EPYC, Intel Xeon).", "r²SCAN relaxation, 127 runs (164 atoms): 98 to 1,112 s each on 16 vCPUs (AMD EPYC, Intel Xeon).", "HSE06 single point, 3 runs (164 atoms): 463 to 929 s each on 16 vCPUs (AMD EPYC, Intel Xeon)."]}